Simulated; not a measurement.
{"material": "amorphous In₅₁Zn₄₉ oxide", "nominal_atomic_percent": {"In": 22.62, "O": 55.65, "Zn": 21.73}, "how_its_cells_were_made": "The learned potential PET-MAD-S 1.6 cooled 6 melts of about 97 atoms (starting temperature 2900 to 3500 K) at 63 to 210 K/ps, with its pressure corrected to DFT's, to 45% of their starting temperature, and then to 300 K in a few ps. VASP, in r²SCAN+rVV10 without spin, then relaxed each glass's atoms and volume at 0 K. Springs kept the hot anions from pairing. So fast a quench leaves more disorder than a real glass has, and the composition may really crystallise or unmix.", "cell": "Number 5 of 6. One cell's values scatter about the glass's.", "atoms_in_the_cell": {"In": 22, "O": 54, "Zn": 21}, "structure": {"method": "A learned potential's quench, last relaxed in r²SCAN+rVV10 by our DFT code.", "cubic_cell_side_angstrom": 10.908, "positions_angstrom": {"In": [[7.21, 4.72, 1.77], [10.03, 7.86, 10.5], [1.01, 10.06, 2.19], [5.69, 10.21, 6.11], [0.52, 8.74, 7.28], [2.9, 3.67, 6.38], [3.12, 7.82, 4.25], [9.47, 7.36, 2.74], [8.64, 3.1, 8.11], [2.29, 8.47, 9.99], [4.21, 5.63, 1.41], [9.42, 1.87, 2.54], [6.37, 7.73, 3.9], [6.06, 2.06, 2.91], [0.53, 1.75, 5.62], [10.78, 5.63, 8.16], [0.66, 5.95, 5.3], [3.34, 0.8, 3.84], [8.32, 4.9, 4.74], [10.45, 0.1, 10.41], [8.83, 0.15, 7.59], [1.58, 2.48, 1.1]], "O": [[9.29, 4.57, 6.71], [1.06, 3.7, 5.0], [3.66, 3.1, 4.38], [2.44, 4.36, 1.5], [4.65, 6.51, 3.33], [5.35, 4.01, 2.3], [7.63, 6.27, 2.99], [10.38, 3.98, 9.31], [1.92, 7.73, 5.95], [0.69, 9.24, 0.27], [9.99, 9.85, 6.24], [5.67, 1.79, 10.29], [1.14, 1.46, 10.3], [10.63, 3.24, 1.6], [6.45, 9.14, 9.97], [6.05, 6.09, 0.42], [2.93, 9.53, 3.01], [7.95, 3.28, 3.2], [7.42, 9.51, 7.04], [1.6, 1.14, 2.64], [1.94, 6.13, 3.58], [6.45, 4.12, 5.27], [7.05, 4.62, 8.24], [8.87, 1.35, 9.59], [10.18, 1.76, 7.33], [4.72, 2.97, 7.25], [3.77, 7.71, 8.72], [7.46, 6.81, 5.68], [1.65, 5.28, 7.18], [3.76, 9.86, 10.79], [4.91, 8.64, 5.11], [7.49, 0.99, 1.76], [10.18, 7.11, 6.69], [8.53, 6.79, 9.2], [9.59, 9.56, 9.08], [2.93, 7.23, 0.9], [8.04, 3.93, 0.06], [7.25, 1.61, 7.31], [10.0, 0.07, 1.56], [5.55, 0.88, 4.71], [5.98, 8.91, 2.12], [0.65, 7.3, 9.15], [10.48, 6.26, 0.98], [9.89, 1.09, 4.38], [4.59, 10.83, 7.77], [8.21, 9.01, 3.88], [1.65, 9.95, 8.45], [0.05, 8.7, 3.42], [4.42, 1.13, 2.1], [2.13, 0.34, 5.45], [10.02, 5.78, 3.99], [1.94, 2.15, 7.41], [8.57, 8.37, 1.04], [4.12, 5.5, 6.12]], "Zn": [[7.17, 5.45, 9.92], [6.65, 7.96, 0.54], [9.97, 4.43, 0.28], [7.79, 8.64, 8.8], [7.49, 1.82, 10.83], [4.81, 9.31, 9.06], [2.2, 4.08, 3.47], [2.66, 0.3, 7.38], [4.12, 8.97, 1.58], [7.83, 9.98, 2.03], [4.86, 4.76, 4.27], [5.61, 4.76, 7.05], [9.92, 10.1, 4.3], [5.43, 1.65, 8.44], [8.12, 6.12, 7.34], [3.11, 6.75, 7.26], [8.66, 8.35, 5.86], [6.06, 2.34, 5.9], [1.36, 6.23, 1.69], [0.62, 2.44, 8.72], [4.62, 0.56, 0.3]]}}, "density": {"method": "The volume that VASP's r²SCAN+rVV10 gave after the learned potential's quench.", "known_error": "It was 4% from the measured density (root mean square) in 45 oxide glasses and dense films.", "g_per_cm3": 6.09}, "thermal_conductivity": {"method": "Calculated by the harmonic theory of Allen and Feldman, in r²SCAN+rVV10 without spin, by our plane-wave PAW DFT code. That relaxed the cell's atoms again at its volume, to 0.003 eV/Å, and found its force constants by perturbation theory, at 500 eV and Γ. They were interpolated to 4×4×4 wavevectors, with the long-ranged forces of the Born charges. A mode's diffusivity sums its couplings to the others by the heat flux, and we gave that sum's delta function a Gaussian's standard deviation of 0.98 meV, which is four spacings of the lower half of the modes. The modes have Bose–Einstein statistics, and the structure is frozen at every temperature. Anharmonicity, the long free paths of sound waves, any electrons' heat and a film's interfaces are left out.", "known_error": "It usually reads low, and it failed its check on films. For about 55 bulk oxide glasses at room temperature, it gave a median 0.8 of the measured value, and 0.65 to 1.1 for eight in ten. About a quarter of those were measured as diffusivities, which we multiplied by our own heat capacities. For 19 oxide and nitride films the median was 0.8 too, but that range was 0.5 to 1.6, and it predicted the changes between one laboratory's films no better than assuming none. In–Zn and In–Ga–Zn oxides read 0.45 to 0.75, and no oxide of Hf or Zr could be checked. Other temperatures are nearly unchecked, and the cold values can be much lower still, as Si₃N₄'s was at 100 K.", "at_300_k_w_per_m_k": 0.701, "along_x_y_and_z_at_300_k_w_per_m_k": [0.734, 0.692, 0.677], "by_temperature_w_per_m_k": {"100 K": 0.413, "150 K": 0.53, "200 K": 0.61, "250 K": 0.664, "300 K": 0.701, "400 K": 0.746, "500 K": 0.769, "600 K": 0.783}}, "dielectric_response": {"method": "Perturbation theory in r²SCAN+rVV10 by our DFT code, on a shifted 2×2×2 mesh, with the ions' part from the harmonic modes at Γ. One soft mode can dominate that part in a cell.", "known_error": "These weren't themselves checked against measurements. In 356 oxide cells both constants were a median 2% above those of a method in VASP, whose static constant erred by about 25% against measured oxides. That one was 1.6 to 1.8 times too high for five of nine films with much La or Zr, and only 0.4 to 0.6 of the four highest measured constants, those of Nb₂O₅, SrTa₂O₆, LaLuO₃ and a bismuth borate.", "electronic_dielectric_constant": 4.38, "static_dielectric_constant": 12.6, "mean_born_charges_e": {"In": 3.18, "O": -2.1, "Zn": 2.07}}, "notes_on_the_results": {"remarks": ["2 of the 6 melts showed Bragg peaks at first, and ended amorphous only when cooled again, faster."]}, "run_times": ["r²SCAN+rVV10 relaxation, perturbation theory with a field and Allen–Feldman sums in our DFT code (97 atoms): 603 s on 16 vCPUs (AMD EPYC)."]}